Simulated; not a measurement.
{"material": "ZrO2 with In on 6.25% of the cation sites and compensating vacancies on 1.56% of the O sites, as a (001) film at -2% biaxial strain", "series": ["ZrO2 with 2 X on cation sites and 1 anion vacancy, in a cell of 32 formula units, as a (001) film at -2% strain: the element X changes", "Fluorite oxides with 2 In on cation sites and 1 anion vacancy, in a cell of 32 formula units, as a (001) film at -2% strain: the host changes", "ZrO2 with 2 In on cation sites and 1 anion vacancy, in a cell of 32 formula units, as a (001) film: the strain changes"], "method": "Plane-wave PAW DFT in our DFT code, with static nuclei, in a neutral periodic cell of 32 formula units, Zr30In2O63. Structures were searched with the learned potential PET-MAD, which also proposed the steps, and relaxed on r²SCAN+rVV10's forces at the k-point (¼, ¼, ¼). Values in r²SCAN, PBEsol and LDA are each relaxed again in that functional, on its own lattice, and HSE06's are single points on the r²SCAN+rVV10 structures. Energies, gaps and charges are taken on four k-points that include Γ, after a search for lower electronic states, which also tries spin in the main method, and in the others if the gap is narrow. A gap is between the last filled and the first empty level there, a defect's included. The smooth cutoff is centred at 570 eV, or 510 eV in HSE06. The film is a bulk cell with no surfaces, whose plane is held at this strain from the same composition's stress-free polar phase (positive is tensile). It can stretch and shear out of that plane. The polar phase's long axis is a, its polar and spacer layers alternate along b, and its polar axis is c. Space groups are those of the pure oxides. The starting state was tested for a plateau by relaxing its atoms further, towards 0.001 eV/Å, and then its cell if they moved, and any fall of over 0.5 meV per formula unit was kept. The reversed states and any minimum on a route weren't tested so. The cations are in one fixed quasi-random arrangement. Coordinations are Hoppe's effective ones, with their weighted bond lengths. The dopants' and vacancies' sites aren't searched again in the reversed state, so it can differ in energy. Uniform reversal is a climbing elastic band on which the rows of anions along c are held in step, as is the ions' net shift along a and b. The atoms are otherwise free. A barrier is its top over the starting state. That top wasn't tested for a second unstable direction, so a lower way may lie beside it. The polarisation is half the charge that a reversal moves along c, by Berry phases. Those phases, and the images' and the reversed state's energies, are at (¼, ¼, ¼). The steepest slope is the field along c at which the band's own path would run downhill throughout. Nothing is relaxed in a field, so it only estimates the intrinsic coercive field. Real films switch by nuclei and moving walls, at lower fields. The free path holds no atoms, and its barrier depends on the cell's size. It was searched with PET-MAD, on which its way between the saddles rests. The other methods have only the saddle that is highest in the main one.", "known_errors": ["The checks against measurements give mean differences, for r²SCAN+rVV10 unless another method is named. Our marks were set beforehand. A value's is in brackets, and changes between compositions or stresses have to be within 50% of their size, with 80% going the right way.", "The polarisation by the tetragonal route, against spontaneous ones inferred from Y-doped HfO2 films: 12% off on 3 values (mark 20%). This met our marks.", "That polarisation, against √3 times the remanent one of (111) HfO2 films with Ce, Y or Zr: 2.1 times as large on 5 values (mark 20%); the changes are 46% off; 2 of 2 go the right way. This missed our marks. A remanent value counts only the part of a film that is polar and switches.", "The steepest slope of a uniform reversal's energy against its polarisation, on the route where it's least, against the coercive fields along c of (111) HfO2 films with Ce, Y or Zr: 7.7 times as large on 5 values (mark 50%). This missed our marks. Films switch by nuclei and moving walls.", "Barriers have no measured values. Other dopants weren't checked, nor the effects of vacancies or strain.", "VASP's r²SCAN+rVV10 differs by 4% on 22 barriers (of 74 meV per formula unit on average).", "In undoped crystals, on 24 barriers (of 106 meV per formula unit on average), the differences from the RPA are 5% for r²SCAN+rVV10, 7% for r²SCAN, 5% for PBEsol, 9% for LDA and 12% for HSE06.", "The free path is searched twice, the second time harder, and the lower sound one is kept. ", "Our DFT code warns that the Berry phases' mesh is coarse, but 2×2×4 k-points changed 15 polarisations by 0.3% at most.", "Another quasi-random arrangement of the dopants changed 48 uniform barriers by 11% on average, and 37 meV per formula unit at most."], "starting_state": {"r²SCAN+rVV10": {"a_b_c_A": [5.164, 4.968, 5.17], "angles_deg": [90.2, 89.9, 90.0], "volume_per_cation_site_A3": 33.16, "by_element": {"In": {"coordination": 6.1, "bond_A": 2.163, "bader_charge_e": 2.01}, "Zr": {"coordination": 6.7, "bond_A": 2.129, "bader_charge_e": 2.68}, "O": {"coordination": 3.4, "bond_A": 2.129, "bader_charge_e": -1.34}}, "mean_anion_shifts_from_fluorite_A": {"tetragonal_along_a": 0.328, "polar_along_c": 0.282, "antipolar_along_c": 0.28}, "mean_stress_in_the_plane_GPa": -9.5}, "gap_eV": {"r²SCAN+rVV10": 3.83, "HSE06": 4.95}}, "uniform_reversal": {"by the tetragonal structure": {"motion": "The threefold oxygens go back through their fluorite sites, and the same layers end polar.", "barrier_meV_per_formula_unit": {"r²SCAN+rVV10": 30.7, "r²SCAN": 31.1, "PBEsol": 28.9, "HSE06": 29.0}, "polarisation_uC_per_cm2": {"r²SCAN+rVV10": 55.6, "r²SCAN": 54.3, "PBEsol": 56.0, "LDA": 56.6}, "steepest_slope_as_a_field_there_and_back_MV_per_cm": {"r²SCAN+rVV10": [8.4, 9.4], "r²SCAN": [8.3, 9.2], "PBEsol": [7.9, 8.8], "LDA": [9.5, 9.2]}, "reversed_state's_energy_meV_per_formula_unit": {"r²SCAN+rVV10": -1.1, "r²SCAN": -0.9, "PBEsol": -0.6, "LDA": -0.4}, "r²SCAN+rVV10": {"tetragonal_minimum": "yes", "anions'_mean_travel_against_the_cations_A": 0.571, "effective_charge_of_an_anion_over_that_travel_e": -2.05, "images": {"charge_switched_uC_per_cm2": [0.0, 7.0, 14.6, 24.8, 31.9, 41.4, 54.7, 68.7, 79.0, 85.6, 96.4, 104.1, 111.2], "energy_meV_per_formula_unit": [0.0, 6.1, 19.1, 28.2, 24.7, 11.9, 1.6, 13.0, 27.4, 30.9, 20.0, 5.5, -1.1], "largest_force_left_eV_per_A": 0.03}}, "top": {"r²SCAN+rVV10": {"a_b_c_A": [5.164, 4.968, 5.167], "angles_deg": [89.8, 90.2, 90.0], "volume_per_cation_site_A3": 33.13, "by_element": {"In": {"coordination": 6.1, "bond_A": 2.18, "bader_charge_e": 2.01}, "Zr": {"coordination": 6.5, "bond_A": 2.126, "bader_charge_e": 2.69}, "O": {"coordination": 3.3, "bond_A": 2.128, "bader_charge_e": -1.34}}, "mean_anion_shifts_from_fluorite_A": {"tetragonal_along_a": 0.278, "polar_along_c": -0.148, "antipolar_along_c": -0.114}, "mean_stress_in_the_plane_GPa": -9.5}, "gap_eV": {"r²SCAN+rVV10": 3.93, "HSE06": 5.01}}}, "with the layers changing roles": {"motion": "The spacer layers turn polar as the polar ones turn into spacers. Halfway is the Pbcn structure, or the tetragonal one where the antipolar shift vanishes.", "barrier_meV_per_formula_unit": {"r²SCAN+rVV10": 37.6, "r²SCAN": 37.5, "PBEsol": 36.0, "HSE06": 36.0}, "polarisation_uC_per_cm2": {"r²SCAN+rVV10": 55.3, "r²SCAN": 54.0, "PBEsol": 55.7, "LDA": 56.4}, "steepest_slope_as_a_field_there_and_back_MV_per_cm": {"r²SCAN+rVV10": [8.3, 7.5], "r²SCAN": [8.3, 7.3], "PBEsol": [7.9, 6.8], "LDA": [10.4, 8.6]}, "reversed_state's_energy_meV_per_formula_unit": {"r²SCAN+rVV10": 13.9, "r²SCAN": 13.7, "PBEsol": 14.7, "LDA": 15.7}, "antipolar_shift_near_halfway_A": {"r²SCAN+rVV10": 0.0, "r²SCAN": 0.0, "PBEsol": 0.0, "LDA": 0.0}, "r²SCAN+rVV10": {"anions'_mean_travel_against_the_cations_A": 0.57, "effective_charge_of_an_anion_over_that_travel_e": -2.04, "images": {"charge_switched_uC_per_cm2": [0.0, 11.6, 23.3, 34.4, 44.0, 51.1, 55.6, 60.1, 67.1, 76.6, 87.3, 99.6, 110.7], "energy_meV_per_formula_unit": [0.0, 14.1, 28.4, 23.3, 11.0, 4.8, 3.8, 5.2, 13.1, 28.6, 37.8, 26.2, 13.9], "largest_force_left_eV_per_A": 0.03}}, "top": {"r²SCAN+rVV10": {"a_b_c_A": [5.164, 4.968, 5.167], "angles_deg": [89.6, 90.2, 90.0], "volume_per_cation_site_A3": 33.13, "by_element": {"In": {"coordination": 6.2, "bond_A": 2.171, "bader_charge_e": 2.02}, "Zr": {"coordination": 6.5, "bond_A": 2.124, "bader_charge_e": 2.69}, "O": {"coordination": 3.3, "bond_A": 2.127, "bader_charge_e": -1.34}}, "mean_anion_shifts_from_fluorite_A": {"tetragonal_along_a": 0.283, "polar_along_c": -0.158, "antipolar_along_c": 0.128}, "mean_stress_in_the_plane_GPa": -9.8}, "gap_eV": {"r²SCAN+rVV10": 4.09, "HSE06": 5.17}}}, "across the cation planes": {"motion": "The threefold oxygens go on through a plane of cations, by the Pbcm structure. That moves charge the opposite way to the other two routes.", "barrier_meV_per_formula_unit": {"r²SCAN+rVV10": 132.2, "r²SCAN": 140.0, "PBEsol": 132.0, "HSE06": 156.8}, "polarisation_uC_per_cm2": {"r²SCAN+rVV10": 65.9, "r²SCAN": 66.6, "PBEsol": 66.0, "LDA": 67.5}, "steepest_slope_as_a_field_there_and_back_MV_per_cm": {"r²SCAN+rVV10": [17.6, 16.5], "r²SCAN": [17.8, 16.7], "PBEsol": [18.3, 17.5]}, "reversed_state's_energy_meV_per_formula_unit": {"r²SCAN+rVV10": 10.0, "r²SCAN": 9.8, "PBEsol": 9.8, "LDA": 10.8}, "no_field": "In LDA the band takes another way, or is too irregular for one.", "r²SCAN+rVV10": {"anions'_mean_travel_against_the_cations_A": 0.705, "effective_charge_of_an_anion_over_that_travel_e": -1.96, "images": {"charge_switched_uC_per_cm2": [0.0, 8.0, 18.8, 32.1, 49.9, 72.9, 86.2, 99.8, 113.0, 124.0, 131.9], "energy_meV_per_formula_unit": [0.0, 8.2, 39.3, 86.0, 123.5, 132.2, 123.0, 87.7, 43.2, 17.0, 10.0], "largest_force_left_eV_per_A": 0.03}}, "top": {"r²SCAN+rVV10": {"a_b_c_A": [5.164, 4.968, 5.142], "angles_deg": [89.5, 89.7, 90.0], "volume_per_cation_site_A3": 32.97, "by_element": {"In": {"coordination": 5.9, "bond_A": 2.158, "bader_charge_e": 2.01}, "Zr": {"coordination": 6.2, "bond_A": 2.118, "bader_charge_e": 2.67}, "O": {"bond_A": 2.11, "bader_charge_e": -1.33}}, "mean_anion_shifts_from_fluorite_A": {"tetragonal_along_a": 0.362, "polar_along_c": 0.667, "antipolar_along_c": 0.663}, "mean_stress_in_the_plane_GPa": -6.0}, "gap_eV": {"r²SCAN+rVV10": 3.68, "HSE06": 4.8}}}}, "easiest_uniform_route": {"r²SCAN+rVV10": "by the tetragonal structure", "r²SCAN": "by the tetragonal structure", "PBEsol": "by the tetragonal structure", "HSE06": "by the tetragonal structure"}, "lowest_free_path_found": {"search": "PET-MAD relaxed 14 paths, towards 3 reversed states. The one that was kept, by its r²SCAN+rVV10 top, began as the route by the tetragonal structure, taken as a moving front. It has 2 high summits in PET-MAD, of which r²SCAN+rVV10 refined 1.", "barrier_meV_per_formula_unit": {"r²SCAN+rVV10": 28.1, "r²SCAN": 29.1, "PBEsol": 26.2, "LDA": 19.8, "HSE06": 27.3}, "r²SCAN+rVV10": {"barrier_eV_per_cell": 0.9, "barrier_over_the_lowest_uniform_one": 0.92, "rows_of_oxygen_at_the_top": {"under a fifth of the way": 0, "on their way": 8, "over four fifths of the way": 0}}, "top": {"r²SCAN+rVV10": {"a_b_c_A": [5.164, 4.968, 5.165], "angles_deg": [89.6, 90.3, 90.0], "volume_per_cation_site_A3": 33.12, "by_element": {"In": {"coordination": 6.2, "bond_A": 2.181, "bader_charge_e": 2.02}, "Zr": {"coordination": 6.6, "bond_A": 2.129, "bader_charge_e": 2.69}, "O": {"coordination": 3.3, "bond_A": 2.131, "bader_charge_e": -1.34}}, "mean_anion_shifts_from_fluorite_A": {"tetragonal_along_a": 0.274, "polar_along_c": -0.145, "antipolar_along_c": -0.11}, "mean_stress_in_the_plane_GPa": -9.2}, "gap_eV": {"r²SCAN+rVV10": 3.98, "HSE06": 5.07}}}, "changes": {"from": "ZrO2 with In on 6.25% of the cation sites and compensating vacancies on 1.56% of the O sites, as a (001) film at 0% biaxial strain", "the barrier to uniform reversal by the tetragonal structure, in meV per formula unit": {"r²SCAN+rVV10": -1.1, "r²SCAN": -0.7, "HSE06": -2.9, "methods_agree_on_the_sign": "too close to tell"}, "the barrier to uniform reversal with the layers changing roles, in meV per formula unit": {"r²SCAN+rVV10": 1.4, "r²SCAN": 2.0, "PBEsol": -0.6, "HSE06": 0.1, "methods_agree_on_the_sign": "too close to tell"}, "the barrier to uniform reversal across the cation planes, in meV per formula unit": {"r²SCAN+rVV10": -14.8, "r²SCAN": -17.1, "PBEsol": -16.9, "HSE06": -19.2, "methods_agree_on_the_sign": "yes among these, but there is no value in LDA"}, "the barrier on the lowest free path found, in meV per formula unit": {"r²SCAN+rVV10": -2.6, "r²SCAN": -1.7, "PBEsol": -4.4, "LDA": -7.6, "HSE06": -3.7, "methods_agree_on_the_sign": "too close to tell", "note": "The two paths differ in kind, as only one has its rows in step at its top."}, "the polarisation that reverses by the tetragonal structure, in μC/cm²": {"r²SCAN+rVV10": 6.1, "r²SCAN": 6.6, "PBEsol": 5.8, "LDA": 4.7, "methods_agree_on_the_sign": "yes"}, "the polarisation that reverses across the cation planes, in μC/cm²": {"r²SCAN+rVV10": -1.3, "r²SCAN": -1.8, "PBEsol": -0.9, "LDA": 0.4, "methods_agree_on_the_sign": "no"}}, "r²SCAN+rVV10_structure_at_the_top_by_the_tetragonal_structure": {"cell_A": [[10.328, 0.0, 0.0], [0.0, 9.935, 0.0], [-0.039, 0.038, 10.334]], "fractional_positions": {"In": "0.9872 0.0113 0.0194; 0.2545 0.5087 0.2715", "Zr": "0.9909 0.0074 0.5310; 0.0063 0.2434 0.2784; 0.0081 0.2481 0.7769; 0.9933 0.5055 0.0279; 0.9909 0.5026 0.5296; 0.9962 0.7388 0.2874; 0.0102 0.7461 0.7795; 0.2619 0.0069 0.2822; 0.2548 0.0052 0.7772; 0.2395 0.2425 0.0294; 0.2425 0.2514 0.5227; 0.2566 0.4981 0.7735; 0.2579 0.7402 0.0132; 0.2423 0.7442 0.5229; 0.4869 0.0038 0.0294; 0.4900 0.0046 0.5311; 0.5089 0.2437 0.2837; 0.5087 0.2460 0.7761; 0.4940 0.4995 0.0265; 0.4904 0.5038 0.5264; 0.5105 0.7416 0.2792; 0.5114 0.7418 0.7771; 0.7613 0.0026 0.2774; 0.7567 0.0041 0.7786; 0.7380 0.2412 0.0306; 0.7420 0.2450 0.5288; 0.7572 0.4989 0.2750; 0.7609 0.5049 0.7807; 0.7443 0.7466 0.0298; 0.7424 0.7466 0.5293", "O": "0.1365 0.1005 0.1486; 0.1093 0.1123 0.3994; 0.1428 0.1184 0.6475; 0.1080 0.1175 0.8945; 0.0838 0.3559 0.1250; 0.1582 0.3578 0.3755; 0.0921 0.3643 0.6306; 0.1658 0.3564 0.8772; 0.1363 0.6502 0.1487; 0.1025 0.6169 0.4077; 0.1445 0.6186 0.6518; 0.1136 0.6136 0.9001; 0.1606 0.8531 0.3577; 0.0873 0.8607 0.6275; 0.1566 0.8633 0.8888; 0.3893 0.1381 0.1529; 0.3607 0.1341 0.4052; 0.3920 0.1330 0.6542; 0.3554 0.1304 0.9026; 0.3318 0.3980 0.1180; 0.4115 0.3844 0.3842; 0.3407 0.3885 0.6300; 0.4154 0.3874 0.8768; 0.4008 0.6426 0.1386; 0.3597 0.6375 0.3968; 0.3928 0.6375 0.6447; 0.3636 0.6279 0.8908; 0.3219 0.8962 0.1227; 0.4157 0.8920 0.3753; 0.3329 0.8930 0.6245; 0.4083 0.8817 0.8815; 0.6383 0.1098 0.1506; 0.6099 0.1083 0.4003; 0.6417 0.1136 0.6489; 0.6034 0.1124 0.9006; 0.5855 0.3563 0.1306; 0.6644 0.3525 0.3746; 0.5878 0.3563 0.6239; 0.6652 0.3584 0.8771; 0.6452 0.6146 0.1487; 0.6087 0.6088 0.3986; 0.6435 0.6136 0.6504; 0.6124 0.6143 0.9004; 0.5921 0.8607 0.1281; 0.6667 0.8520 0.3731; 0.5860 0.8568 0.6272; 0.6620 0.8585 0.8799; 0.8833 0.1367 0.1505; 0.8580 0.1343 0.3981; 0.8923 0.1388 0.6468; 0.8528 0.1444 0.8926; 0.8342 0.3912 0.1220; 0.9112 0.3896 0.3784; 0.8369 0.3918 0.6288; 0.9197 0.4003 0.8728; 0.8919 0.6264 0.1542; 0.8554 0.6336 0.3996; 0.8936 0.6377 0.6503; 0.8612 0.6394 0.9027; 0.8684 0.8763 0.1379; 0.9120 0.8899 0.3855; 0.8336 0.8953 0.6259; 0.9095 0.8931 0.8712"}}, "notes_on_the_results": {"doubts": ["In LDA the band across the cation planes settled on another way than in r²SCAN+rVV10, so its top (126.7 meV per formula unit) isn't counted as this route's barrier."]}, "run_times": ["tighter r²SCAN+rVV10 relaxations of the phases in our DFT code, 6 runs (95 atoms): 47 to 154 s each on 8 vCPUs (AMD EPYC 9755, Intel Xeon).", "one route's r²SCAN+rVV10 relaxations and elastic bands in our DFT code, with starts and steps from PET-MAD, 3 runs (95 atoms): 696 to 986 s each on 8 vCPUs (AMD EPYC 9755).", "a search for paths with PET-MAD, and its r²SCAN+rVV10 saddles in our DFT code, 2 runs (95 atoms): 1,186 to 1,642 s each on 16 vCPUs (AMD EPYC 9755, Intel Xeon Platinum 8375C).", "r²SCAN+rVV10 single points in our DFT code, with a search for lower electronic states and Bader charges (95 atoms): 1,363 s on 8 vCPUs (AMD EPYC 9755).", "the phases, bands and saddle relaxed again in r²SCAN, in our DFT code, with steps from PET-MAD (95 atoms): 1,882 s on 8 vCPUs (AMD EPYC 9755).", "tighter r²SCAN relaxations of the phases in our DFT code (95 atoms): 222 s on 8 vCPUs (AMD EPYC 9755).", "r²SCAN single points in our DFT code, with a search for lower electronic states (95 atoms): 771 s on 8 vCPUs (AMD EPYC 9755).", "the phases, bands and saddle relaxed again in PBEsol, in our DFT code, with steps from PET-MAD (95 atoms): 1,128 s on 8 vCPUs (AMD EPYC 9755).", "tighter PBEsol relaxations of the phases in our DFT code (95 atoms): 186 s on 8 vCPUs (AMD EPYC 9755).", "PBEsol single points in our DFT code, with a search for lower electronic states (95 atoms): 182 s on 8 vCPUs (AMD EPYC 9755).", "the phases, bands and saddle relaxed again in LDA, in our DFT code, with steps from PET-MAD (95 atoms): 1,757 s on 8 vCPUs (AMD EPYC 9755).", "tighter LDA relaxations of the phases in our DFT code (95 atoms): 122 s on 8 vCPUs (AMD EPYC 9755).", "LDA single points in our DFT code, with a search for lower electronic states (95 atoms): 164 s on 8 vCPUs (AMD EPYC 9755).", "HSE06 single points in our DFT code, with a search for lower electronic states (95 atoms): 57 s on one H100.", "r²SCAN+rVV10 single points in our DFT code, with a search for lower electronic states and Berry phases (95 atoms): 1,900 s on 8 vCPUs (AMD EPYC 9755).", "r²SCAN single points in our DFT code, with a search for lower electronic states and Berry phases (95 atoms): 1,802 s on 8 vCPUs (AMD EPYC 9755).", "PBEsol single points in our DFT code, with a search for lower electronic states and Berry phases (95 atoms): 414 s on 8 vCPUs (AMD EPYC 9755).", "LDA single points in our DFT code, with a search for lower electronic states and Berry phases (95 atoms): 525 s on 8 vCPUs (AMD EPYC 9755)."]}